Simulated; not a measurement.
{"film": "amorphous Sn–Zn oxide (Sn:Zn = 1:1)", "defect": "an oxygen vacancy", "series": "Oxygen vacancies in amorphous Sn–Zn oxide (Sn:Zn = 1:1), from site to site", "method": "Plane-wave PAW DFT in our DFT code, at the one k-point (¼, ¼, ¼) and at the film's own fixed lattice. r²SCAN found the structures, with the middle of a smooth cutoff at 330 eV in the searches and then at 540 eV. HSE06, DD-PBE0 and HISS are single points at those structures, at 510 eV. DD-PBE0 has 1/ε∞ = 0.263 of exact exchange, by the film's calculated ε∞, and HISS is a double range-separated hybrid. An even number of electrons was relaxed without spin, and then tested for a lower magnetic state in r²SCAN, but in the hybrids only at saddles with a narrow gap. \"HSE06, relaxed\" is no single point, but has each structure converged again in HSE06. At each charge DFT relaxed starting structures about the site, and for a full shell that stayed there a learned potential proposed more. The lowest form at the site was taken, which needn't be the lowest in the cell. Where hops were searched, it then settled, step by step, into any lower minimum that it reaches with its electrons kept, either over less than 0.2 eV or, if that minimum is no hop away, by a way no higher than its lowest hop. Values are for the settled form unless they say otherwise. A vacancy lies at that O site of the perfect film which is left over when all O are matched to those by the least movement, so it can move while trapped electrons stay on some of the same metals. An ionised one often settles at another site, and its main level then includes that move. Annealing, which wasn't done, would let an ionised one find lower sites and the glass close up further about it, and so raise its levels. Where no other start held two electrons, some moved metals or an O by 1 to 3 Å to make room for them, and how fast such a form arises is unknown. A formation energy has the Fermi level at the conduction edge, counts O from ½O₂ and H from ½H₂ at rest, and has Kumagai and Oba's correction for a charge's images. A level (q/q′) is the Fermi level at which those charges tie. Levels are counted from the same method's conduction edge in the perfect cell, with its atoms at rest, so a negative one is in the gap and a positive one in the band. That edge is at Γ, from a 2×2×2 mesh. Electrons that spread over more than a quarter of the atoms are the band's, and give no value. Atoms' shares and charges, lengths and harmonic wavenumbers are r²SCAN's. A free energy adds the ideal gas and three modes for each atom that comes or goes, and no other change in the film's vibrations or edges. To see whether the glass itself had relaxed, each full shell's form was undone, with any missing O put back in the best of up to 25 holes. A form one hop away wasn't, and may include such a gain. It's the end of one of the lowest few hops, and others may end lower. A metal counts as bonded to O and to H within 2.6 and 2.35 Å for Sn and 2.5 and 2.25 Å for Zn. A bond to O is broken or made if it passes that by 0.15 Å on both sides. Coordinates are in Å from the O, the vacant site, the H or the middle of two H.", "film's_making": "The film is modelled by 6 cubic and periodic cells of 155 atoms, with no surface and no hydrogen of their own. They're fully oxidised (Sn at +4, Zn at +2), so no cation dopes them, and they have no carriers. A learned potential cooled each from a melt, at 30 K/ps from 1,900 to 700 K, at no pressure. Its cations began mixed at random, and cells so small can't show whether they would separate. r²SCAN relaxed the cells to zero pressure, though a cube keeps a shear stress, mostly of 1 to 2 GPa, and aged them: it put a vacancy (neutral, and +2) or a proton at each O, or a hydride beside each metal atom, relaxed, undid that and relaxed again, and kept forms that were over 0.04 eV lower with no O–O or metal–metal bond. A wider search can still find lower ones. A sputtered or ALD film isn't made so, and its structure may differ.", "known_errors": "A random sample of defects was repeated, across some tens of amorphous oxides of In or Sn with various other cations. At the same structures, 34 r²SCAN levels differed in VASP by 0.03 eV, and 70 formation energies by 0.05 (root mean squares; 2 and 4% of the gap). From each method's conduction edge, 136 levels lay on average 0.53 eV higher in r²SCAN than in the RPA with G₀W₀'s edge, and 0.38 higher in HSE06 (20 and 14% of G₀W₀'s gap). DD-PBE0's and HISS's differed from the RPA's by 2 and 4% of it (root mean squares), though their gaps are 19 and 23% wider. None of those was a one-electron level, or that of a hydroxyl's own search. The following tests are of the same methods in amorphous In–Ga–Zn oxides, and not in this film. At 34 sites r²SCAN's search was repeated with twice the effort and another seed. Of their 60 forms, 49 kept their energy within 0.05 eV. Seven came out lower, by up to 0.4 eV (about 30% of r²SCAN's gap), and four higher, by up to 0.75. Forms in five compositions were relaxed again in cells eight times as large, in r²SCAN at the lower cutoff and with no new search. Some bare vacancies then gave their electrons to the band, and fell by 0.4 to 1.5 eV (30% of r²SCAN's gap or more), so the small cell can hold forms that a film wouldn't. They were all three neutral ones whose filled level lay within 0.3 eV of the conduction edge, three of 13 from there to 0.7, and seven of nine at +1 within 0.6, but none of 13 deeper forms. With electrons kept at the defect, 39 levels moved by 0.05 eV (root mean square; 4% of that gap), and 81 formation energies by 0.06, but 20 others, in which more than five atoms move over 0.5 Å, by 0.18 (15%). Where the ionised vacancy barely stays at its site, how far it settles depends on the search. ", "lab_check": "Nothing that this method gives for defects in this film has been checked against measurements. Against six measured amorphous oxides with Sn or Mg, HSE06's gaps were on average 31% too narrow, and HISS's and DD-PBE0's 12 and 15% off (root mean squares). What follows is of the same method in oxides of In, Ga and Zn alone. We found no measured thermodynamic level or formation energy of this defect in an amorphous film, so those and their trends with composition are unchecked. In crystalline ZnO, each method makes the vacancy deep, with no stable +1 charge, as is observed. Its filled level's depth there was 32% (1.0 eV) less than its absorption peak's energy in HSE06, which misses our bar of 0.8 eV, and 9 to 11% less in DD-PBE0 and HISS. With no bar set, 53 neutral vacancies' filled levels in amorphous InGaZnO₄ were compared with the mean optical depths of states in two sorts of transistor, which were put down to vacancies only by comparison with DFT. On average HSE06's were 17 and 31% too shallow, DD-PBE0's 36 and 13% too deep, and HISS's within 15%. HSE06's gap of amorphous InGaZnO₄ is 21% under measured ones, and DD-PBE0's and HISS's are 8 to 9% over.", "cell": {"atoms": "Sn31 Zn31 O93", "side_Å": 12.52, "film's_density_g/cm³": 6.2}, "site": "cell 5, site 96 (Sn2Zn), an O that was chosen at random, apart from its cell's others", "that_O_in_the_perfect_film": {"its_metals_(and_how_many_O_each_has)": "Sn at 1.97 Å (5 O), Zn at 2.02 Å (4 O), Sn at 2.09 Å (6 O)", "Bader_charge_e": -1.26, "electron's_potential_energy_over_the_mean_at_O_eV": -0.49, "atoms_within_3.5_Å_xyz": "O 0.00 0.00 0.00; Sn 0.49 -1.81 0.62; Zn 0.82 1.77 0.50; Sn -1.94 -0.34 -0.72; O -1.44 1.25 -1.94; O -1.45 -2.32 -0.04; O -1.13 0.20 2.68; O 1.81 -1.43 2.07; O -0.76 3.00 0.70; O 3.10 -0.55 -0.50; O 1.12 2.71 -1.27; O -3.09 0.52 0.71; Zn -1.86 1.86 1.96; O -1.63 -1.38 -2.51; O 1.53 -3.03 -0.59; Zn -0.65 0.18 -3.41"}, "cell's_gap_eV": {"r²SCAN": 1.27, "HSE06": 2.38, "DD-PBE0": 3.2, "HISS": 3.33, "HSE06, relaxed": 2.44}, "calculated_static_permittivity_in_the_correction": 13.5, "charges": [{"charge": "+2", "starting_structures": "28, of which 3 went to another place or bonding", "film's_change": {"furthest_move": "O by 1.40 Å", "move_over_0.5_Å": "5 O, 2 Zn and 1 Sn", "bonds_broken": "2 Sn–O and 2 Zn–O", "bonds_made": "1 Sn–O and 4 Zn–O"}, "atoms_within_3.5_Å_xyz": "Sn 0.54 -1.76 0.67; O 1.46 -0.25 1.42; O -1.07 0.95 -1.68; Zn 1.32 1.67 1.06; O -1.31 -2.02 -0.03; Sn -2.26 -0.39 -0.81; O -1.04 0.19 2.39; O 0.96 2.75 -0.58; O 3.02 -0.48 -0.69; Zn -1.96 1.79 1.88; O -3.27 0.51 0.66; O 1.50 -2.98 -0.55; O -1.81 -1.49 -2.54; Zn -0.63 0.00 -3.40", "formation_energy_eV": {"r²SCAN": 3.73, "HSE06": 4.02, "DD-PBE0": 4.77, "HISS": 5.19, "HSE06, relaxed": 4.11}, "of_which_the_images'_correction_in_r²SCAN_eV": 0.47, "a_lower_form_one_hop_away": {"hop": "the vacancy moves", "barrier_in_r²SCAN_eV": 0.53, "formation_energy_eV": {"r²SCAN": 2.26, "HSE06": 2.5, "DD-PBE0": 3.23, "HISS": 3.56, "HSE06, relaxed": 2.59}}}, {"charge": "+1", "starting_structures": "5", "trapped_electrons": {"of_the_highest_filled_level": "Sn with 4 O has 22% (and gains 0.49 e), Sn with 5 O has 8% (and gains 0.22 e)", "closest_of_those_metals": "Sn–Sn at 3.08 Å, against 3.13 in the perfect film"}, "film's_change": {"furthest_move": "O by 1.34 Å", "move_over_0.5_Å": "4 O and 2 Zn", "bonds_broken": "2 Sn–O and 2 Zn–O", "bonds_made": "1 Sn–O and 4 Zn–O"}, "trapped_electrons'_Kohn–Sham_level_eV": {"r²SCAN": -1.04, "HSE06": -1.72, "DD-PBE0": -2.5, "HISS": -2.38, "HSE06, relaxed": -1.62}, "formation_energy_eV": {"r²SCAN": 3.39, "HSE06": 3.61, "DD-PBE0": 4.02, "HISS": 4.54, "HSE06, relaxed": 3.66}, "of_which_the_images'_correction_in_r²SCAN_eV": 0.13}, {"charge": "0", "starting_structures": "29", "trapped_electrons": {"of_the_highest_filled_level": "Sn with 3 O has 18% (and gains 0.95 e)"}, "film's_change": {"furthest_move": "Zn by 0.84 Å", "move_over_0.5_Å": "1 Zn and 1 O", "bonds_broken": "2 Sn–O", "bonds_made": "1 Sn–O and 1 Zn–O"}, "atoms_within_3.5_Å_xyz": "Sn 0.62 -1.47 0.51; Sn -2.02 -0.64 -0.66; O -1.22 1.05 -1.68; O -0.92 0.22 2.44; Zn 0.96 2.35 1.10; O 1.15 2.68 -0.98; O 1.92 -1.36 2.05; O -3.08 0.45 0.72; O 3.13 -0.58 -0.48; Zn -1.90 1.83 1.87; O -0.81 3.08 0.72; O -1.99 -2.59 -0.05; O -1.62 -1.47 -2.52; Zn -0.62 0.09 -3.29; O 1.60 -3.00 -0.57; O -0.16 -2.76 2.06", "trapped_electrons'_Kohn–Sham_level_eV": {"r²SCAN": -1.21, "HSE06": -2.02, "DD-PBE0": -2.8, "HISS": -2.72, "HSE06, relaxed": -2.02}, "formation_energy_eV": {"r²SCAN": 2.6, "HSE06": 2.47, "DD-PBE0": 2.5, "HISS": 2.86, "HSE06, relaxed": 2.47}}], "level_(+2/0)_from_the_conduction_edge_eV": {"r²SCAN": -0.56, "HSE06": -0.78, "DD-PBE0": -1.14, "HISS": -1.16, "HSE06, relaxed": -0.82}, "that_level_with_the_lower_forms_one_hop_away_eV": {"r²SCAN": 0.17, "HSE06": -0.01, "DD-PBE0": -0.37, "HISS": -0.35, "HSE06, relaxed": -0.06}, "stable_charge_at_the_conduction_edge,_before_any_hop": {"r²SCAN": "0", "HSE06": "0", "DD-PBE0": "0", "HISS": "0", "HSE06, relaxed": "0"}, "those_methods_agree_on_it": true, "levels_with_every_charge_at_the_chosen_site_eV": {"(+2/+1)": {"r²SCAN": -0.34, "HSE06": -0.41, "DD-PBE0": -0.75, "HISS": -0.65, "HSE06, relaxed": -0.45}, "(+1/0)": {"r²SCAN": -0.78, "HSE06": -1.14, "DD-PBE0": -1.52, "HISS": -1.68, "HSE06, relaxed": -1.19}}, "correlation_energy_U_there,_the_second_electron's_level_less_the_first's_eV": {"r²SCAN": -0.44, "HSE06": -0.73, "DD-PBE0": -0.76, "HISS": -1.03, "HSE06, relaxed": -0.74}, "notes": ["In r²SCAN, the other charge is the stable one after that hop."], "note_on_the_runs": "A run of rough relaxations has up to four, with the time of all and the steps of the longest.", "run_times": ["rough r²SCAN relaxations of a search, in our DFT code, 36 runs (154 to 155 atoms): 76 to 1,338 s each on 4 vCPUs (AMD EPYC, Intel Xeon).", "relaxations with a learned potential, and not DFT, 2 runs (154 atoms): 6 to 8 s each on one shared H100.", "r²SCAN relaxation and single point, in our DFT code, 5 runs (154 to 155 atoms): 158 to 522 s each on 8 vCPUs (AMD EPYC, Intel Xeon).", "single points in HSE06, DD-PBE0, HISS, with the search for lower states, in our DFT code, 4 runs (154 to 155 atoms): 37 to 136 s each on one H100.", "HSE06 relaxation and single point, in our DFT code, 4 runs (154 to 155 atoms): 20 to 56 s each on one H100.", "the molecule O₂ in each method, in our DFT code (2 atoms): 215 s on 8 vCPUs (AMD EPYC).", "r²SCAN force constants by finite differences, in our DFT code (155 atoms): 273 s on 8 vCPUs (Intel Xeon).", "single points in r²SCAN, HSE06, DD-PBE0, HISS, with the search for lower states, in our DFT code (155 atoms): 114 s on one H100.", "single points in HSE06, with the search for lower states, in our DFT code (155 atoms): 35 s on one H100."]}